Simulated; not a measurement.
{"formula": "Hf3Rh4Zn", "space_group": "P4/mmm", "property": "relaxed structure and formation energy", "method": {"name": "r²SCAN", "program": "dft", "known_error": "On alloys and other crystals with few anions or none in our tests, it missed measured formation enthalpies by 0.05 eV per atom and volumes by 1.5% on average. Its competing phases and elements may have used any of our builds. Put on one zero, their energies agreed within 0.13 meV per atom in nine of ten, but about one magnetic run in fifty ended in another state."}, "notes": ["A learned potential took the relaxation's first steps, and DFT finished it. No distortion of lower symmetry was looked for, except any that an order of spins or orbitals brings, so the crystal may be unstable against one.", "The values with spin–orbit coupling rest on a further run, with no atom moved. All the others leave it out.", "The hull is built from a list of measured and predicted phases of these elements, in the same method. Most of those were relaxed by a learned potential and then loosely by DFT, which in a few left the potential's cell as it was.", "In our tests the cohesive energies of 22 transition metals missed by 0.4 eV per atom on average, and a compound carries its elements' errors in proportion.", "The states at the Fermi level are averaged over about 0.1 eV.", "A label such as Hf1 counts that element's sites, in the structure's order.", "The formation energy is relative to hcp Hf, fcc Rh and hcp Zn.", "Our list of phases has no other structure of this formula, so none was compared."], "structure": {"cell": {"a": 4.568, "c": 6.234}, "sites": [["Hf", "1a", 0, 0, 0], ["Hf", "1b", 0, 0, 0.5], ["Hf", "1c", 0.5, 0.5, 0], ["Rh", "4i", 0, 0.5, 0.2492], ["Zn", "1d", 0.5, 0.5, 0.5]], "relaxed_in": "r²SCAN", "before_relaxation": {"source": "a calculated one from the Alexandria database", "space_group": "P4/mmm", "cell": {"a": 4.583, "c": 6.309}, "sites": [["Hf", "1a", 0, 0, 0], ["Hf", "1b", 0, 0, 0.5], ["Hf", "1c", 0.5, 0.5, 0], ["Rh", "4i", 0, 0.5, 0.2487], ["Zn", "1d", 0.5, 0.5, 0.5]]}}, "values": {"formation_energy_eV_per_atom": -0.865, "energy_above_hull_meV_per_atom": 58, "cohesive_energy_eV_per_atom": 6.16, "band_gap_eV": 0.0, "states_at_fermi_level_per_eV_per_atom": 0.61, "unenhanced_sommerfeld_coefficient_mJ_per_K2_per_mol_of_atoms": 1.43, "density_g_per_cm3": 12.92, "volume_Å3_per_atom": 16.26, "magnetic_order": "none", "formation_energy_with_spin_orbit_eV_per_atom": -0.872, "band_gap_with_spin_orbit_eV": 0.0, "states_at_fermi_level_with_spin_orbit_per_eV_per_atom": 0.6, "dimensions_of_bonding": 3, "is_polar": false, "nearest_neighbours_Å": {"Hf–Rh": 2.76, "Rh–Zn": 2.77}, "neighbours": {"Hf1": "8 Rh at 2.76 Å and 6 Hf (2 at 3.12 and 4 at 3.23 Å)", "Hf2": "8 Rh at 2.77 Å, 2 Hf at 3.12 Å and 4 Zn at 3.23 Å", "Hf3": "8 Rh at 2.76 Å, 2 Zn at 3.12 Å and 4 Hf at 3.23 Å", "Rh": "6 Hf (4 at 2.76 and 2 at 2.77 Å), 2 Zn at 2.77 Å and 6 Rh (1 at 3.11, 1 at 3.13 and 4 at 3.23 Å)", "Zn": "8 Rh at 2.77 Å and 6 Hf (2 at 3.12 and 4 at 3.23 Å)"}, "lowest_mixture_of_other_formulas": [{"formula": "HfRh", "space_group": "Cmcm", "share_of_atoms": 0.5, "formation_energy_eV_per_atom": -0.946, "structure_is_by_analogy": true}, {"formula": "HfRh2Zn", "space_group": "Fm-3m", "share_of_atoms": 0.5, "formation_energy_eV_per_atom": -0.9, "structure_is_from": "the Materials Project"}], "energy_above_that_mixture_meV_per_atom": 58}, "notes_on_the_results": {"notes": ["No lower state came from starting with parallel or opposed spins."]}, "run_times": {"relaxation_and_ground_state": ["The learned potential PET-MAD, first guess at the structure, which DFT may not use (8 atoms): 10 s on 4 vCPUs (AMD EPYC).", "r²SCAN single point, 11 runs: from 10 s (8 atoms, 256 k-points, light settings) to 43 s (16 atoms, 128 k-points, spin-polarised, light settings) on 4 vCPUs (AMD EPYC), summing to 4.3 min.", "r²SCAN relaxation (8 atoms, 256 k-points, 5 steps): 25 s on 4 vCPUs (AMD EPYC).", "r²SCAN single point with band energies (8 atoms, 360 k-points, bands at 165 k-points): 26 s on 4 vCPUs (AMD EPYC).", "r²SCAN single point with density of states (8 atoms, 245 k-points, 1,960-point k-mesh for the density of states): 18 s on 4 vCPUs (AMD EPYC).", "r²SCAN+SOC single point with density of states (8 atoms, 245 k-points, 1,960-point k-mesh for the density of states): 29 s on 16 vCPUs (AMD EPYC).", "Together these used 30 vCPU-minutes."]}}